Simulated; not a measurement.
{"title": "Cl• breaking the last Si–N back bond of (*N)SiF₃, from the Si side, on β-Si₃N₄(0001) with 6.0 F and 6.0 NH per nm² (after 2 HF)", "sort": "a radical's attack on the last back bond", "process": "chemical etching, by neutral molecules or atoms in a vacuum, with no ions, light or solvent", "equation": "(*N)SiF₃ + Cl(g) → *N• + SiClF₃(g)", "notation": "A star marks an atom that is bound to the rest of the solid, a dot a dangling bond, and (g) one molecule or atom in the gas.", "surface": "β-Si₃N₄(0001) with 6.0 F and 6.0 NH per nm². The surface had already been through (*N)₂(*NH)SiF + HF(g) → (*N)₂SiF₂···*NH₂. Then came (*N)₂SiF₂ + HF(g) → (*N)SiF₃ + *NH. Each earlier step gave the lowest such product that a search found, whatever its barrier.", "molecules": ["Cl, chlorine atom"], "series": [{"series": "A radical breaks one of a surface atom's bonds (the surface: β-Si₃N₄(0001) with 6.0 F and 6.0 NH per nm²; the site: 1; the bond: to *N (a back bond); the atom's end groups: F₃; the atom's bonds to the solid: 1; the atom that the radical attacks: the reacting one; the earlier steps: 2 × HF)", "what_changes": "the etchant", "here": "Cl"}, {"series": "A radical breaks one of a surface atom's bonds (the etchant: Cl; the atom's end groups: F₃; the atom's bonds to the solid: 1; the atom that the radical attacks: the reacting one; the earlier steps: 2 × HF; the kind of bond: one to the solid)", "what_changes": "the surface and its site", "here": "β-Si₃N₄(0001) with 6.0 F and 6.0 NH per nm²; site 1; (*N)SiF₃; bond to *N (a back bond)"}, {"series": "A radical breaks one of a surface atom's bonds (the etchant: Cl; the surface: β-Si₃N₄(0001) with 6.0 F and 6.0 NH per nm²; the site: 1; the atom's end groups at first: F; the atom that the radical attacks: the reacting one; the kind of bond: one to the solid; the earlier steps' gas: HF)", "what_changes": "the number of earlier steps on that atom", "here": "2, (*N)SiF₃, bond to *N (a back bond)"}], "method": {"slab": "The slab was cut from the bulk crystal, with five atomic planes. Its lowest layers are held at the bulk's places, and their cut bonds are capped with H. Its top was annealed with the learned potential PET-MAD-S 1.6, and r²SCAN+rVV10 then chose among several forms. For this record DFT relaxed all but the 60 held atoms of the slab's 145 (Si₄₅N₆₀H₂₉F₁₁), in a periodic cell of 13.16 by 13.16 Å at 120° (1.50 nm²) that is 25 Å high.", "dft": "Plane-wave PAW DFT, with a cutoff of 570 eV (around which the plane waves fade out), the Γ point alone, Gaussian smearing of 0.01 eV and a dipole correction. Each gas is one molecule in a box, at the same cutoff. Structures were converged on r²SCAN+rVV10's own forces, to 0.03 eV/Å unless a doubt says otherwise, by our optimiser, in which a learned potential only chooses the next point. Each energy is then a single point with a search for lower electronic states, magnetic ones included. The values in HSE06-D3(BJ), rev-vdW-DF2 and RPBE are such single points on r²SCAN+rVV10's structures, and not those methods' own minima or saddles. RPBE has no dispersion term, so can put a state that dispersion binds, as it does a large adsorbed molecule, far too high.", "search": "Paths were searched with the potential PET-MAD (PET-MAD-S 1.6, learned from r²SCAN without spin), with D3(BJ) added. From 1 choice of reacting atoms it relaxed 96 poses with the bonds half made, tried to climb from 3 of them to saddles, and drove the bonds from 10 other starts, and found 8 paths, repeats included. The lowest paths, if any, were then tried in DFT. Each saddle has a negative curvature in DFT, and was followed down on both sides. A lower path, or another reaction altogether, may exist. Any barrier between the gas and the path's start wasn't searched for in DFT. Beside those counts, a second search from 22 new starts, with another learned potential, offered DFT two further paths. Paths that begin after some other reaction were refused. The lowest product was also sought by a second search, from new starts. DFT's best path from those searches began with the radical already bound, with its top at +0.01 eV from the reactants apart in r²SCAN+rVV10. In a further try DFT led the etchant to the bond along 5 open lines, which PET-MAD had helped to choose. On a line, one of the etchant's atoms was held near points 0.2 Å apart while the rest relaxed roughly, and was then let go. Saddles were sought freely from the humps of any line that ended as asked. Of 5 starts, 5 gave the step's new bonds with no other change, and none took the etchant to another atom or bond. The path that is given came from that try.", "clusters": "A value “on a cluster” is the slab's in HSE06-D3(BJ), plus the named method's less HSE06-D3(BJ)'s on H6ClF3NSi3, which is cut from each structure around the reacting atoms, with H on its 6 cut bonds. A gas is its own cluster. Those runs are the DFT code's, all-electron and scalar-relativistic, with the functionals in x2c-TZVPPall with added diffuse functions, and with no counterpoise correction. CCSD(T) is on restricted Hartree–Fock orbitals, with a frozen core and frozen natural orbitals, in x2c-TZVPPall, and MP2 adds the step to x2c-QZVPPall with diffuse functions, without extrapolating. Whatever the cluster leaves out, such as most of a molecule's binding by dispersion, stays the hybrid's.", "zero_point_terms": "They are harmonic, from the vibrations of 8 atoms at and around the reacting bonds, with all the others held.", "warnings": "The optimiser's points go through the program's interface for dynamics, which can warn of a trajectory's energy whenever the search jumps to an unrelated structure. A real change of electronic state at a given structure shows against its single point, and is then listed as a doubt."}, "known_errors": ["For five abstractions of H from silanes and germane by H or Br atoms in the gas, whose measured activation energies are 0.03 to 0.22 eV, r²SCAN+rVV10 and HSE06-D3(BJ) gave no barrier, and CCSD(T) on r²SCAN+rVV10's paths was 67% too low, so all missed our mark. The highest step of one atom's removal didn't predict the measured activation energies of eight whole etches of Si and SiO₂, and missed our mark. Three of those, all by halogens or their atoms, had a stage for which no path to a stable product was found, and the other five were off by 0.8 eV on average (about 80%).", "In a random 44 steps with a whole barrier, a harder search from another seed moved that by a mean 0.04 eV (3%), and lowered no highest saddle by over 0.05 eV, but in two it found only a barrier 0.3 or 0.5 eV (5 or 48%) higher. Of eight with a partial or stray path, it lowered one by 1.05 eV (75% of those barriers' mean). Of 11 with no barrier, it gave a saddle in one. ", "Energies are electronic ones, extrapolated to no smearing, with no zero-point, thermal or entropy terms and no spin–orbit coupling. They hold for this slab and coverage, and the slab's size wasn't varied for this case.", "A surface that earlier steps prepared may not be in its lowest form. ", "A radical's barrier depends on the side from which it comes, and even a harder search can miss the best side. "], "doubts": ["Semilocal DFT spreads an unpaired electron too widely, which usually lowers a radical's barriers, and can remove them.", "Spin–orbit coupling is left out. It lowers a free halogen atom more than a bound one, so energies from the gas are too low, slightly for Cl and most for I."], "reacting_bonds": {"mechanism_searched": "The radical binds to the reacting Si atom, and the bond parts. An attack on the bond's other atom is another step.", "site_and_mechanism": "directly", "bonds_to_form": ["Si85–Cl146"], "bonds_to_break": ["Si85–N94"]}, "outcome": "Two saddles were found on the path. A free etchant may well be drawn to another atom first.", "values": [{"quantity": "barrier", "definition": "The energy of saddle 2 less that of the adsorbed complex. It's the path's largest rise from a minimum to a later saddle. The path itself starts 0.21 eV above the latter, and no barrier between those two was calculated.", "eV": {"r²SCAN+rVV10": 0.62, "CCSD(T) on a cluster": null, "HSE06-D3(BJ)": 0.74, "rev-vdW-DF2": 0.57, "RPBE": 0.35, "ωB97M-V on a cluster": null}, "agreement": "The slab's 3 methods with dispersion span 0.17 eV, or 27% of r²SCAN+rVV10's value.", "zero_point_term_to_add_eV": {"r²SCAN+rVV10": -0.04}}, {"quantity": "saddle's energy from the gas", "definition": "The energy of saddle 2 less that of the reactants apart. It's negative where the saddle lies below the gas's level.", "eV": {"r²SCAN+rVV10": 0.01, "CCSD(T) on a cluster": 0.63, "HSE06-D3(BJ)": 0.29, "rev-vdW-DF2": -0.11, "RPBE": 0.11, "ωB97M-V on a cluster": 0.43}, "agreement": "The slab's 3 methods with dispersion disagree on the sign, and span 0.40 eV.", "zero_point_term_to_add_eV": {"r²SCAN+rVV10": -0.02}}, {"quantity": "reverse barrier", "definition": "The energy of saddle 2 less that of the path's end. It's the largest such rise on the way back from the path's end.", "eV": {"r²SCAN+rVV10": 0.4, "CCSD(T) on a cluster": 0.58, "HSE06-D3(BJ)": 0.49, "rev-vdW-DF2": 0.38, "RPBE": 0.77, "ωB97M-V on a cluster": 0.53}, "agreement": "The slab's 3 methods with dispersion span 0.11 eV, or 27% of r²SCAN+rVV10's value.", "zero_point_term_to_add_eV": {"r²SCAN+rVV10": 0.0}}, {"quantity": "adsorption energy", "definition": "The energy of the adsorbed complex less that of the reactants apart. It's negative where the gas binds, before it reacts. Only places near the reacting sites were searched.", "eV": {"r²SCAN+rVV10": -0.61, "CCSD(T) on a cluster": null, "HSE06-D3(BJ)": -0.46, "rev-vdW-DF2": -0.68, "RPBE": -0.24, "ωB97M-V on a cluster": null}, "agreement": "The slab's 3 methods with dispersion agree on the sign, and span 0.22 eV, or 36% of r²SCAN+rVV10's value. RPBE, without dispersion, has the same sign as r²SCAN+rVV10.", "zero_point_term_to_add_eV": {"r²SCAN+rVV10": 0.02}}, {"quantity": "reaction energy", "definition": "The energy of the products apart less that of the reactants apart. It's negative where the step releases energy. The surface after was relaxed from this path's end, and may not be in its lowest form.", "eV": {"r²SCAN+rVV10": 0.01, "CCSD(T) on a cluster": 0.42, "HSE06-D3(BJ)": 0.2, "rev-vdW-DF2": -0.19, "RPBE": -0.81, "ωB97M-V on a cluster": 0.3}, "agreement": "The slab's 3 methods with dispersion disagree on the sign, and span 0.39 eV.", "zero_point_term_to_add_eV": {"r²SCAN+rVV10": -0.03}}, {"quantity": "reaction energy before anything leaves", "definition": "The energy of the path's end less that of the reactants apart.", "eV": {"r²SCAN+rVV10": -0.39, "CCSD(T) on a cluster": 0.05, "HSE06-D3(BJ)": -0.2, "rev-vdW-DF2": -0.49, "RPBE": -0.66, "ωB97M-V on a cluster": -0.1}, "agreement": "The slab's 3 methods with dispersion agree on the sign, and span 0.29 eV, or 74% of r²SCAN+rVV10's value. RPBE, without dispersion, has the same sign as r²SCAN+rVV10. CCSD(T) on a cluster has the opposite sign to r²SCAN+rVV10.", "zero_point_term_to_add_eV": {"r²SCAN+rVV10": -0.02}}, {"quantity": "desorption energy of what leaves", "definition": "The energy of the products apart less that of the path's end. It includes the surface's relaxation afterwards, and no barrier to it was searched for.", "eV": {"r²SCAN+rVV10": 0.4, "CCSD(T) on a cluster": 0.37, "HSE06-D3(BJ)": 0.39, "rev-vdW-DF2": 0.31, "RPBE": -0.14, "ωB97M-V on a cluster": 0.4}, "agreement": "The slab's 3 methods with dispersion agree on the sign, and span 0.09 eV, or 23% of r²SCAN+rVV10's value. RPBE, without dispersion, has the opposite sign to r²SCAN+rVV10.", "zero_point_term_to_add_eV": {"r²SCAN+rVV10": -0.01}}], "rate_constants": {"about": "log₁₀ of rates in s⁻¹ over one saddle at one site, by harmonic transition-state theory. Each takes its method's energies, and r²SCAN+rVV10's quantum vibrations of the atoms that the zero-point terms cover, with those under 50 cm⁻¹ raised to that. The spread is that of the methods with dispersion. It isn't the whole error, since tunnelling, other paths, anharmonic motion and the other atoms' entropy are left out. None is given where a barrier is too low for the theory, or from a molecule that the method binds by under 3kT. They haven't been checked against measurements, and aren't rates of growth or etching.", "tables": [{"of": "From the gas over saddle 2. It's for a free site and an ideal gas at 1 Torr, and holds while adsorbed molecules mostly desorb again. None is given where they would mostly fill the site.", "rates": [{"celsius": 25, "log10_per_second": {"r²SCAN+rVV10": null, "CCSD(T) on a cluster": -6.7, "HSE06-D3(BJ)": -1.0, "rev-vdW-DF2": null, "RPBE": 1.9, "ωB97M-V on a cluster": -3.4}}, {"celsius": 250, "log10_per_second": {"r²SCAN+rVV10": 3.7, "CCSD(T) on a cluster": -2.3, "HSE06-D3(BJ)": 1.0, "rev-vdW-DF2": 4.8, "RPBE": 2.7, "ωB97M-V on a cluster": -0.4}, "spread_in_decades": 7.1}, {"celsius": 600, "log10_per_second": {"r²SCAN+rVV10": 3.7, "CCSD(T) on a cluster": 0.1, "HSE06-D3(BJ)": 2.1, "rev-vdW-DF2": 4.4, "RPBE": 3.1, "ωB97M-V on a cluster": 1.3}, "spread_in_decades": 4.3}]}, {"of": "From the adsorbed complex over saddle 2. The molecule can desorb instead, so this doesn't rank gases by how readily they react.", "rates": [{"celsius": 25, "log10_per_second": {"r²SCAN+rVV10": 2.4, "HSE06-D3(BJ)": 0.3, "rev-vdW-DF2": 3.2, "RPBE": 6.9}, "spread_in_decades": 2.9}, {"celsius": 250, "log10_per_second": {"r²SCAN+rVV10": 6.6, "HSE06-D3(BJ)": 5.5, "rev-vdW-DF2": 7.1, "RPBE": 9.2}, "spread_in_decades": 1.6}, {"celsius": 600, "log10_per_second": {"r²SCAN+rVV10": 8.9, "HSE06-D3(BJ)": 8.2, "rev-vdW-DF2": 9.2, "RPBE": null}, "spread_in_decades": 1.0}]}, {"of": "Backwards from the path's end over saddle 2. The molecule can desorb instead, so this doesn't rank gases by how readily they react.", "rates": [{"celsius": 25, "log10_per_second": {"r²SCAN+rVV10": 4.4, "CCSD(T) on a cluster": 1.4, "HSE06-D3(BJ)": 3.0, "rev-vdW-DF2": 4.7, "RPBE": null, "ωB97M-V on a cluster": 2.3}, "spread_in_decades": 3.3}, {"celsius": 250, "log10_per_second": {"r²SCAN+rVV10": 7.2, "CCSD(T) on a cluster": 5.5, "HSE06-D3(BJ)": 6.4, "rev-vdW-DF2": 7.4, "RPBE": null, "ωB97M-V on a cluster": 6.0}, "spread_in_decades": 1.9}, {"celsius": 600, "log10_per_second": {"r²SCAN+rVV10": 8.7, "CCSD(T) on a cluster": 7.7, "HSE06-D3(BJ)": 8.2, "rev-vdW-DF2": 8.8, "RPBE": null, "ωB97M-V on a cluster": 8.0}, "spread_in_decades": 1.1}]}]}, "notes": ["A separate search over sites and conformers found no product of this equation alone that lies more than 0.05 eV below this path's.", "CCSD(T) on a cluster gave no energy for the adsorbed complex. A closed shell or a doublet on the cluster can't stand for the slab's spin.", "ωB97M-V on a cluster gave no energy for the adsorbed complex. A closed shell or a doublet on the cluster can't stand for the slab's spin."], "states": {"about": "All of these are r²SCAN+rVV10's, unless a key names another method. An atom's number is its place in the cell, and a bonded neighbour is any atom within about 1.3 times the sum of the covalent radii, which at a saddle can be a mere contact. Energies count from the surface before the step, with any arriving gas far away. An imaginary wavenumber is from DFT's curvature along a direction that the optimiser's model gave, so its size is a lower limit. Atoms' moments are Hirshfeld's. A slab's gap and edges are those of the whole thin slab at its k-points, surface states and underside included, so they aren't the material's own. Where a molecule has no bound empty level, its LUMO is a state of its box. The dipole is the whole cell's, and is positive where its positive end is on top.", "in_order": [{"state": "the surface before the step", "is": "a minimum", "lengths_Å": {"Si85–N94": 1.7}, "bonded_neighbours_Å": {"Si85": "F133 1.57, F144 1.58, F142 1.58, N94 1.70", "N94": "Si85 1.70, Si91 1.74, Si88 1.75"}, "bader_charges_e": {"Si85": 3.34, "N94": -2.4}, "gap_eV": {"r²SCAN+rVV10": 4.66, "HSE06-D3(BJ)": 5.06}, "band_edges_from_the_vacuum_eV": {"r²SCAN+rVV10": {"highest_filled": -6.37, "lowest_empty": -1.71}, "HSE06-D3(BJ)": {"highest_filled": -7.04, "lowest_empty": -1.98}}, "dipole_e_Å": -1.02}, {"state": "the arriving gas", "is": "an atom of Cl", "bonded_neighbours_Å": {"Cl146": "none"}, "bader_charges_e": {"Cl146": 0.0}, "moments_muB": {"molecule": 1.0, "Cl146": 1.0}}, {"state": "the adsorbed complex", "is": "a minimum off the path, the lowest that was found with the gas whole, which may lie at another site", "energy_eV": -0.61, "lengths_Å": {"Cl146–N103": 2.45, "Cl146–H143": 2.3}, "bonded_neighbours_Å": {"N103": "H127 1.02, Si93 1.74, Si67 1.76", "H143": "N99 1.01", "Cl146": "none"}, "bader_charges_e": {"N103": -1.77, "H143": 0.42, "Cl146": -0.3}, "moments_muB": {"cell": 1.0, "Cl146": 0.59, "N103": 0.3}, "gap_eV": {"r²SCAN+rVV10": 1.07, "HSE06-D3(BJ)": 2.07}, "dipole_e_Å": -1.36}, {"state": "the path's start", "is": "a minimum", "energy_eV": -0.4, "lengths_Å": {"Si85–Cl146": 3.93, "Si85–N94": 1.7}}, {"state": "saddle 1", "is": "a saddle", "energy_eV": -0.31, "lengths_Å": {"Si85–Cl146": 2.69, "Si85–N94": 1.75}, "angles_deg": {"N94–Si85–Cl146": 72}, "imaginary_wavenumber_per_cm": 67, "bonded_neighbours_Å": {"Si85": "F133 1.56, F144 1.57, F142 1.61, N94 1.75, Cl146 2.69", "N94": "Si85 1.75, Si91 1.79, Si88 1.79", "Cl146": "Si85 2.69"}, "bader_charges_e": {"Si85": 3.33, "N94": -2.13, "Cl146": -0.36}, "moments_muB": {"cell": 1.0, "Cl146": 0.5, "N94": 0.32}, "gap_eV": {"r²SCAN+rVV10": 0.18, "HSE06-D3(BJ)": 0.94}, "dipole_e_Å": -1.34}, {"state": "intermediate 1", "is": "a minimum", "energy_eV": -0.35, "lengths_Å": {"Si85–Cl146": 2.28, "Si85–N94": 1.8}}, {"state": "saddle 2", "is": "a saddle", "energy_eV": 0.01, "lengths_Å": {"Si85–Cl146": 2.11, "Si85–N94": 2.06}, "angles_deg": {"N94–Si85–Cl146": 83}, "imaginary_wavenumber_per_cm": 65, "bonded_neighbours_Å": {"Si85": "F133 1.58, F144 1.60, F142 1.62, N94 2.06, Cl146 2.11", "N94": "Si91 1.77, Si88 1.79, Si85 2.06", "Cl146": "Si85 2.11"}, "bader_charges_e": {"Si85": 3.29, "N94": -1.81, "Cl146": -0.69}, "moments_muB": {"cell": 1.0, "N94": 0.59}, "gap_eV": {"r²SCAN+rVV10": 0.55, "HSE06-D3(BJ)": 1.41}, "dipole_e_Å": -1.54}, {"state": "the path's end", "is": "a minimum", "energy_eV": -0.39, "lengths_Å": {"Si85–Cl146": 2.0, "Si85–N94": 3.31}, "bonded_neighbours_Å": {"Si85": "F133 1.57, F144 1.57, F142 1.57, Cl146 2.00", "N94": "Si91 1.68, Si88 1.69", "Cl146": "Si85 2.00"}, "bader_charges_e": {"Si85": 3.32, "N94": -1.79, "Cl146": -0.76}, "moments_muB": {"cell": -1.0, "N94": -0.62, "N104": -0.14}, "gap_eV": {"r²SCAN+rVV10": 1.08, "HSE06-D3(BJ)": 2.03}, "dipole_e_Å": -0.9}, {"state": "the surface after the step", "is": "a minimum", "bonded_neighbours_Å": {"N94": "Si91 1.67, Si88 1.68"}, "bader_charges_e": {"N94": -1.8}, "moments_muB": {"cell": -1.0, "N94": -0.62, "N104": -0.14}, "gap_eV": {"r²SCAN+rVV10": 1.13, "HSE06-D3(BJ)": 2.08}, "band_edges_from_the_vacuum_eV": {"r²SCAN+rVV10": {"highest_filled": -6.17, "lowest_empty": -5.04}, "HSE06-D3(BJ)": {"highest_filled": -6.82, "lowest_empty": -4.74}}, "dipole_e_Å": -0.85}, {"state": "the leaving gas", "is": "a molecule of SiClF₃", "lengths_Å": {"Si85–Cl146": 2.0}, "bonded_neighbours_Å": {"Si85": "F144 1.56, F133 1.56, F142 1.56, Cl146 2.00", "Cl146": "Si85 2.00"}, "bader_charges_e": {"Si85": 3.32, "Cl146": -0.77}, "homo_lumo_gap_eV": {"r²SCAN+rVV10": 8.66, "HSE06-D3(BJ)": 9.2}}]}, "structures": {"about": "Positions in Å of the reacting groups and the atoms that hold them, with the vacuum along +z. The minima and saddles are r²SCAN+rVV10's. The slab is periodic in its plane, so two bonded atoms may be printed a cell apart.", "the path's start": "Si85 2.06 2.93 14.86; Si88 3.97 4.05 13.04; Si91 1.17 5.18 13.04; N94 2.29 3.93 13.51; F133 0.76 3.16 15.70; F142 2.05 1.39 14.47; F144 3.30 3.03 15.82; Cl146 3.08 6.53 16.06", "saddle 1": "Si85 2.11 2.96 15.01; Si88 4.03 4.05 13.05; Si91 1.12 5.18 13.05; N94 2.33 3.99 13.62; F133 0.77 3.01 15.81; F142 2.06 1.47 14.41; F144 3.42 2.79 15.87; Cl146 2.38 5.48 15.90", "saddle 2": "Si85 2.09 3.36 15.59; Si88 3.95 4.03 13.04; Si91 1.09 5.20 13.04; N94 2.27 4.02 13.65; F133 0.54 3.06 15.54; F142 2.85 2.05 15.00; F144 2.44 2.95 17.10; Cl146 2.42 5.39 16.04", "the path's end": "Si85 2.12 3.08 16.52; Si88 3.94 4.04 13.01; Si91 1.08 5.14 13.00; N94 2.28 4.02 13.35; F133 0.79 2.66 15.80; F142 3.34 2.45 15.76; F144 2.09 2.42 17.94; Cl146 2.28 5.06 16.73"}, "notes_on_the_results": {"doubts": ["The crystal's own narrow channels run straight through the slab, to its held back. Its lowest empty level lies at its back."]}, "run_times": ["search for the lowest product with the learned potential PET-MAD and D3(BJ), 4 runs (143 to 146 atoms): 212 to 783 s each on 16 vCPUs (AMD EPYC, Intel Xeon).", "r²SCAN+rVV10 relaxation, with the learned potential PET-MAD choosing the steps, 17 runs (141 to 146 atoms): 34 to 1,351 s each on 16 vCPUs (AMD EPYC, Intel Xeon).", "r²SCAN+rVV10 single point, with a search for lower electronic states, 25 runs (141 to 146 atoms): 45 to 1,083 s each on 16 vCPUs (AMD EPYC, AMD EPYC 9755, Intel Xeon).", "r²SCAN+rVV10 relaxation of a molecule in the DFT code, with the learned potential PET-MAD choosing the steps, 5 runs (1 to 5 atoms): 11 to 77 s each on 8 vCPUs (AMD EPYC, Intel Xeon).", "r²SCAN+rVV10 single point of a molecule in the DFT code, with a search for lower electronic states, 5 runs (1 to 5 atoms): 17 to 131 s each on 8 vCPUs (AMD EPYC, AMD EPYC 9755, Intel Xeon).", "relaxations with the learned potential PET-MAD and D3(BJ) (145 atoms): 534 s on 8 vCPUs (Intel Xeon).", "search for the step's paths with the learned potential PET-MAD and D3(BJ) (146 atoms): 1,805 s on 16 vCPUs (AMD EPYC).", "starts for a second search with the learned potential PET-MAD and D3(BJ) (146 atoms): 226 s on 8 vCPUs (Intel Xeon).", "searches for saddles and their ends with a learned potential, and not DFT (146 atoms): 122 s on one shared H100.", "single points on a second search's paths with the learned potential PET-MAD and D3(BJ) (146 atoms): 149 s on 4 vCPUs (Intel Xeon).", "r²SCAN+rVV10 search for saddles and their ends in the DFT code, with the learned potential PET-MAD choosing the steps, 2 runs (146 atoms): 1,506 to 17,315 s each on 16 vCPUs (AMD EPYC, Intel Xeon).", "first guesses at the step's saddles with the learned potential PET-MAD and D3(BJ) (146 atoms): 411 s on 16 vCPUs (AMD EPYC).", "relaxations with a learned potential, and not DFT (141 atoms): 10 s on one shared H100.", "checks of the proposed structures with the learned potential PET-MAD and D3(BJ) (146 atoms): 52 s on 8 vCPUs (Intel Xeon).", "rev-vdW-DF2 single point of a molecule in the DFT code, with a search for lower electronic states, 3 runs (1 to 5 atoms): 27 to 84 s each on 8 vCPUs (AMD EPYC, AMD EPYC 9755).", "RPBE single point of a molecule in the DFT code, with a search for lower electronic states, 3 runs (1 to 5 atoms): 10 to 26 s each on 8 vCPUs (AMD EPYC, Intel Xeon).", "HSE06-D3(BJ) single point of a molecule in the DFT code, with a search for lower electronic states, 3 runs (1 to 5 atoms): 23 to 34 s each on 8 vCPUs (AMD EPYC, AMD EPYC 9755).", "rev-vdW-DF2 single point, with a search for lower electronic states (145 atoms): 153 s on 16 vCPUs (Intel Xeon).", "RPBE single point, with a search for lower electronic states (145 atoms): 63 s on 16 vCPUs (Intel Xeon).", "HSE06-D3(BJ) single point, with a search for lower electronic states (145 atoms): 223 s on 16 vCPUs (Intel Xeon).", "rev-vdW-DF2 single points on 4 structures in the DFT code, with a search for lower electronic states (146 atoms): 367 s on 16 vCPUs (Intel Xeon).", "RPBE single points on 4 structures in the DFT code, with a search for lower electronic states (146 atoms): 198 s on 16 vCPUs (AMD EPYC).", "HSE06-D3(BJ) single points on 4 structures in the DFT code, with a search for lower electronic states (146 atoms): 64 s on one H100.", "r²SCAN+rVV10 force constants by finite differences in the DFT code, 9 runs (141 to 146 atoms): 342 to 1,041 s each on 16 vCPUs (AMD EPYC, AMD EPYC 9755, Intel Xeon).", "r²SCAN+rVV10 force constants by finite differences in the DFT code, 3 runs (1 to 5 atoms): 99 to 150 s each on 8 vCPUs (AMD EPYC, AMD EPYC 9755).", "search for open lines to the bond with the learned potential PET-MAD and D3(BJ) (146 atoms): 1,275 s on 16 vCPUs (Intel Xeon).", "r²SCAN+rVV10 search for a direct attack in the DFT code, with the learned potential PET-MAD choosing the steps, 5 runs (146 atoms): 2,953 to 6,866 s each on 16 vCPUs (AMD EPYC, Intel Xeon).", "rev-vdW-DF2 single points on 5 structures in the DFT code, with a search for lower electronic states (146 atoms): 337 s on 16 vCPUs (AMD EPYC).", "RPBE single points on 5 structures in the DFT code, with a search for lower electronic states (146 atoms): 486 s on 16 vCPUs (Intel Xeon).", "HSE06-D3(BJ) single points on 5 structures in the DFT code, with a search for lower electronic states (146 atoms): 78 s on one H100.", "single points of a molecule or a capped cluster in HSE06-D3(BJ), ωB97M-V, r²SCAN+rVV10, in a triple-zeta basis, in the DFT code, 7 runs (1 to 14 atoms): 4 to 140 s each on 8 vCPUs (AMD EPYC, Intel Xeon).", "CCSD(T) of a molecule or a capped cluster in a triple-zeta basis, with MP2 in a quadruple-zeta one, in the DFT code, 4 runs (13 to 14 atoms): 42 to 830 s each on 16 vCPUs (Intel Xeon).", "CCSD(T) of a molecule or a capped cluster in a triple-zeta basis, with MP2 in a quadruple-zeta one, in the DFT code, 3 runs (1 to 9 atoms): 3 to 67 s each on 8 vCPUs (AMD EPYC)."]}